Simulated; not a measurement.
{"formula": "SrIrGe", "space_group": "P6_3/mmc", "property": "orbital make-up of the electronic states", "method": {"name": "r²SCAN, with Löwdin's projections of the states", "program": "our DFT code", "known_error": "In our tests on 61 crystals, our DFT code and VASP agreed within 0.05 eV on a centre and 1 point on a share nine times in ten, but another choice of orbitals often changes a share by 10 to 60% of itself, and typically moves a centre by 0.1 eV, or by 0.3 for an early metal's d and 0.7 for a metal's p."}, "notes": ["Our DFT code projects the states on free atoms' orbitals, made orthogonal by Löwdin's method, and our own script averages over energy, so counts and shares are approximate.", "A shell's centre is the mean energy of the middle 80% of its filled states, over all its element's atoms, and its marks are the means around their 10% and 90% points. Its count includes its share of the bonds, so a formally empty shell has one too.", "Energies are from the Fermi level, and states are counted down to −12 eV, or −17 for Ge 4s and Ge 4p. A shell may have gaps between its marks, so its centre is a mean and needn't be a level. Weight in a distant band can pull a mark far out, and the centre too.", "Densities of states are of both spins, and are converged to about 5%, except beside narrow peaks and in dips. Those at the Fermi level are averaged over about 0.1 eV, so beside a steep edge they take in its tail.", "The rest of the states lies in shells that aren't named, such as most elements' outer s, or in no orbital, as between the atoms. Most metals' empty p shells aren't projected on, so their neighbours' counts and shares take in part of that weight.", "The empty d shell of Sr is projected on for the shares, and not for the counts.", "The d shell of Sr is wide enough to take in part of the neighbours' states, so its weight at the Fermi level can be too high.", "These states are calculated without spin–orbit coupling, which would split Ir 5d."], "caution": "The crystal's structure or ground state is in some doubt; see the notes after the results.", "structure": {"cell": {"a": 4.172, "c": 9.411}, "sites": [["Sr", "2a", 0, 0, 0], ["Ir", "2c", "1/3", "2/3", 0.25], ["Ge", "2d", "1/3", "2/3", 0.75]], "relaxed_in": "r²SCAN", "starting_structure": "a calculated one from the Alexandria database"}, "values": {"filled_shells": {"Ir 5d": {"electrons_per_atom": 8.3, "centre_eV": -2.55, "lower_mark_eV": -4.3, "upper_mark_eV": -1.3}, "Ge 4s": {"electrons_per_atom": 1.6, "centre_eV": -9.13, "lower_mark_eV": -10.0, "upper_mark_eV": -4.6}, "Ge 4p": {"electrons_per_atom": 3.1, "centre_eV": -3.33, "lower_mark_eV": -4.8, "upper_mark_eV": -0.6}}, "states_at_the_fermi_level_per_eV_per_atom": 0.57, "mean_states_per_eV_per_atom_in_ranges_from_the_fermi_level": {"−1.5 to 0 eV": 0.44, "−0.3 to 0 eV": 0.63, "0 to 0.3 eV": 0.65, "0 to 1.5 eV": 0.59}, "shares_at_the_fermi_level_percent": {"Ir 5d": 35, "Ge 4p": 32, "Sr 4d": 20, "Ge 4s": 3, "the rest": 10}, "states_at_the_fermi_level_per_eV_per_atom_of_its_element": {"Sr 4d": 0.35, "Ir 5d": 0.6, "Ge 4s": 0.043, "Ge 4p": 0.56}}, "ground_state": {"method": "r²SCAN", "program": "our DFT code", "energy_above_hull_meV_per_atom": 48, "magnetic_order": "none"}, "notes_on_the_results": {"notes": ["Within 1.5 eV of the Fermi level the density of states, per eV and atom and averaged over about 0.1 eV, is highest (0.73) at +0.55 eV. Within 1.5 eV of the Fermi level it is lowest (0.31) at −1.35 eV.", "The remaining notes are on the crystal's structure and ground state.", "Another structure of this formula, one from Alexandria in space group P4/nmm, lies 36 meV per atom below the crystal.", "Spin–orbit coupling takes the ground state's density of states at the Fermi level from 0.57 to 0.69 per eV per atom."]}, "run_times": {"this_property": ["Our DFT code, r²SCAN single point with density of states, 2 runs (6 atoms, 400 k-points, 2,268-point k-mesh for the density of states): 44 s each on 4 vCPUs (Intel Xeon).", "Of these, the runs added for the analysis of the shells (methods run: r²SCAN) used 2.9 vCPU-minutes.", "Of these, the runs added for the analysis of the Fermi level (methods run: r²SCAN) used 2.9 vCPU-minutes.", "A calculation may also rest on runs that weren't added for it."]}}